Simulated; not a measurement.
{"formula": "KPrTe2", "space_group": "R-3m", "property": "Seebeck coefficient against doping and temperature", "of": {"carriers": "holes"}, "method": {"name": "Boltzmann equation at a constant relaxation time, on HSE06's bands without spin–orbit coupling, as our own script fitted them to its levels and r²SCAN's", "program": "Our DFT code and BoltzTraP2 26.3.1", "known_error": "In our only tests with gaps over 1 eV in r²SCAN, on three oxides and TiCoSb, whose gaps reach 2.2 eV, it fell short of all 14 measured coefficients, typically by a third. Those tests were with spin–orbit coupling. Our checks add no k-points between the lines that a note describes, so a value can occasionally be off by several times what they show, above all where many bands cross near an edge, as in a supercell."}, "notes": ["Each mass is that of one parabolic band with as many holes and the same conductivity or Seebeck coefficient.", "The values without an axis are for grains of all orientations side by side.", "While one sign of carrier conducts, the coefficient depends on how the relaxation time changes with energy, and not on its length. The second set of values has scattering in proportion to the density of states, which in doped crystals missed measurements by more, nearly always falling short, and sometimes had the wrong sign.", "Doping only moves the Fermi level in the static crystal's bands, which is crude at 10²¹ per cm³. Phonon drag and polarons are left out, and whether the crystal can be so doped or so heated isn't calculated.", "The remaining notes are on the crystal's structure and ground state.", "Pr is calculated as trivalent, with its 4f electrons held in the core, so their moment and levels are left out. Its PAW file is pslibrary's, regenerated with an added f projector that was set by agreement with VASP.", "The gap in r²SCAN+rVV10 is typically 20 to 30% too narrow, by our tests.", "With spin–orbit coupling a gap in r²SCAN+rVV10 is usually too narrow, so it needn't be nearer the real one than the gap without.", "The ground state's values with spin–orbit coupling are our DFT code's without it, plus the changes that VASP finds in r²SCAN, since our DFT code can't add it with our PAW files that hold 4f electrons in the core."], "caution": "Some of these results are doubtful; see the notes after them.", "values": {"net_doping_per_cm3": [1e+18, 1e+19, 1e+20, 1e+21], "seebeck_coefficient_microvolt_per_K": {"300 K": [496, 301, 130, 35], "600 K": [594, 397, 208, 77], "900 K": [656, 459, 266, 116]}, "seebeck_coefficient_with_scattering_by_density_of_states_microvolt_per_K": {"300 K": [439, 245, 81, -8], "600 K": [529, 332, 146, 15], "900 K": [584, 386, 194, 40]}, "seebeck_coefficient_by_axis_microvolt_per_K": {"a": {"300 K": [498, 303, 132, 30], "600 K": [596, 398, 209, 70], "900 K": [655, 457, 264, 110]}, "c": {"300 K": [477, 281, 104, 113], "600 K": [576, 379, 197, 147], "900 K": [673, 476, 292, 167]}}, "conductivity_over_relaxation_time_1e18_per_ohm_m_s": {"300 K": [0.053, 0.52, 5.0, 31], "600 K": [0.046, 0.46, 4.4, 30], "900 K": [0.039, 0.39, 3.8, 29]}, "conductivity_over_relaxation_time_by_axis_1e18_per_ohm_m_s": {"a": {"300 K": [0.071, 0.71, 6.8, 44], "600 K": [0.064, 0.63, 6.1, 42], "900 K": [0.054, 0.54, 5.2, 39]}, "c": {"300 K": [0.015, 0.15, 1.2, 5.9], "600 K": [0.011, 0.11, 0.94, 7.6], "900 K": [0.009, 0.09, 0.86, 8.3]}}, "undoped_seebeck_coefficient_microvolt_per_K": {"900 K": -202}, "undoped_seebeck_coefficient_with_scattering_by_density_of_states_microvolt_per_K": {"900 K": -116}, "undoped_seebeck_coefficient_by_axis_microvolt_per_K": {"a": {"900 K": -118}, "c": {"900 K": -690}}, "undoped_conductivity_over_relaxation_time_1e18_per_ohm_m_s": {"900 K": 0.0001}, "undoped_conductivity_over_relaxation_time_by_axis_1e18_per_ohm_m_s": {"a": {"900 K": 0.00013}, "c": {"900 K": 4.4e-05}}, "undoped_carriers_of_each_sign_per_cm3": {"900 K": 1100000000000000.0}, "fermi_level_below_the_valence_band_top_eV": {"300 K": [-0.08, -0.02, 0.07, 0.27], "600 K": [-0.23, -0.11, 0.03, 0.25], "900 K": [-0.4, -0.22, -0.03, 0.23]}, "conductivity_mass_in_electron_masses": {"300 K": [0.54, 0.54, 0.57, 0.9], "600 K": [0.61, 0.62, 0.65, 0.93], "900 K": [0.72, 0.72, 0.75, 0.99]}, "seebeck_mass_in_electron_masses": {"300 K": [1.0, 1.0, 1.1, 1.2], "600 K": [1.1, 1.1, 1.1, 1.3], "900 K": [1.2, 1.2, 1.2, 1.4]}, "highest_power_factor_over_relaxation_time_1e10_W_per_m_K2_s": {"300 K": 8.4, "600 K": 21, "900 K": 38}, "doping_at_that_power_factor_per_cm3": {"300 K": 1e+20, "600 K": 2e+20, "900 K": 1e+21}, "seebeck_coefficient_at_that_power_factor_microvolt_per_K": {"300 K": 128, "600 K": 148, "900 K": 116}, "gap_of_these_bands_eV": 1.87}, "structure": {"cell": {"a": 4.615, "c": 24.342}, "sites": [["K", "3a", 0, 0, 0], ["Pr", "3b", 0, 0, 0.5], ["Te", "6c", 0, 0, 0.2401]], "relaxed_in": "r²SCAN+rVV10", "starting_structure": "a measured one from the Crystallography Open Database"}, "ground_state": {"method": "r²SCAN+rVV10", "program": "our DFT code", "energy_above_hull_meV_per_atom": 0, "magnetic_order_without_4f_moments": "none"}, "notes_on_the_results": {"notes": ["The bands are r²SCAN's, corrected by a fit to HSE06's own levels at 56 k-points. Near the edges the fit misses a point that is left out of it by about 1 meV, on average.", "The bands have a gap of 1.87 eV, against a gap of 1.54 eV in r²SCAN. The 4f electrons of Pr are held in the core. That leaves out their moments, which would scatter the carriers, and their levels, which may lie in the gap and trap them.", "Within 0.3 eV of their top, the valence bands have maxima at Γ (one valley, shared by 2 bands) and at a point near k = (0.05, 0.01, 0.01) (one valley, 0.29 eV lower). Here k is in the reciprocal axes of the conventional cell. Valleys with a barrier of under 15 meV between them count as one. Where two bands cross, the interpolation can make the crossing look like a valley.", "These bands leave out spin–orbit coupling, which our DFT code can't give with the PAW files that we made to hold 4f in the core. It would change the coefficient wherever it splits or moves a band's edge, and may well split the holes', which several bands share. In VASP's r²SCAN, the bands have a gap of 1.26 eV with it, and a gap of 1.55 eV without.", "The sums count the calculated bands' states within 1.2 eV of the band edges, with BoltzTraP2's limit on the Fermi function's argument (fd._FD_XMAX) set to 60. For the second set, our script finds the mean squared velocity at each energy in bins of 0.005 meV, on up to eight randomly shifted k-meshes.", "BoltzTraP2 interpolated the bands from 524 k-points that symmetry leaves distinct, and misses further points near the edges by about 2 meV. The crystal's lattice planes lie up to 8.1 Å apart, so each k-point near a band edge was put on a line of 16 across the zone, at right angles to those planes. As a check, the sums were repeated with lines of half as many, and with a Fourier series that is smoother from one line to the next, each time with other random shifts. That changes the given tables of Seebeck coefficients and conductivities by 3% or less, with a coefficient's size taken as at least 86 μV/K and at most 500.", "The undoped values hang on the gap, and the coefficient above all on the assumption that electrons and holes have the same relaxation time. At 900 K they hold only for a perfect crystal, since a real one's defects can outnumber so few carriers. At 300 and 600 K so few carriers cross the gap that they aren't given.", "The highest power factor is sought among the dopings of 10¹⁷ to 10²¹ per cm³ that give the coefficient the carriers' own sign, and leave the Fermi level within 0.5 eV of the gap. At 900 K it is still rising at one of those limits.", "The remaining notes are on the crystal's structure and ground state.", "Learned potentials relaxed some other structures of this formula and put them higher, and DFT didn't calculate them, so one may still be lower.", "The ground state's band edges weren't searched for again with spin–orbit coupling, so its gap with that may be too wide."]}, "run_times": {"this_property": ["Our DFT code, r²SCAN single point, 2 runs (4 atoms): 5 s (256 k-points) and 9 s (64 k-points) on 4 vCPUs (Intel Xeon).", "Our DFT code, r²SCAN single point with band energies, 7 runs (4 atoms, 64 k-points): from 3 s (bands at 10 k-points) to 13 s (bands at 48 k-points) on 4 vCPUs, summing to 51 s.", "Gaussian-process model of a hybrid's correction to the bands, 3 runs: 1 s each on 4 vCPUs (AMD EPYC), summing to 3 s.", "Our DFT code, HSE06 single point with band energies, 2 runs (4 atoms, 32 k-points, light settings): 74 s (bands at 20 k-points) and 6.8 min (bands at 28 k-points) on 16 vCPUs (Intel Xeon).", "Our DFT code, r²SCAN single point with band energies, 2 runs (4 atoms, 64 k-points): 6 s (bands at 158 k-points) and 6 s (bands at 157 k-points) on 16 vCPUs (Intel Xeon).", "BoltzTraP2, band interpolation and Boltzmann transport, 3 runs (4 atoms, 6 bands): from 12 s (428 irreducible k-points) to 16 s (524 irreducible k-points) on 4 vCPUs (AMD EPYC), summing to 42 s.", "BoltzTraP2, band interpolation and search for valleys (4 atoms, 6 bands, 215 irreducible k-points): 3 s on 4 vCPUs (AMD EPYC).", "Together these used 2.3 vCPU-hours."]}}